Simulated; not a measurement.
{"formula": "Au14ZnSn", "space_group": "P4/mmm", "property": "relaxed structure and formation energy", "method": {"name": "r²SCAN", "program": "dft", "known_error": "On alloys and other crystals with few anions or none in our tests, it missed measured formation enthalpies by 0.05 eV per atom and volumes by 1.5% on average. Its competing phases and elements may have used any of our builds. Put on one zero, their energies agreed within 0.13 meV per atom in nine of ten, but about one magnetic run in fifty ended in another state."}, "notes": ["A learned potential took the relaxation's first steps, and DFT finished it. No distortion of lower symmetry was looked for, except any that an order of spins or orbitals brings, so the crystal may be unstable against one.", "The values with spin–orbit coupling rest on a further run, with no atom moved. All the others leave it out.", "The hull is built from a list of measured and predicted phases of these elements, in the same method. Most of those were relaxed by a learned potential and then loosely by DFT, which in a few left the potential's cell as it was.", "In our tests the cohesive energies of 22 transition metals missed by 0.4 eV per atom on average, and a compound carries its elements' errors in proportion.", "The states at the Fermi level are averaged over about 0.1 eV.", "A label such as Au1 counts that element's sites, in the structure's order.", "The formation energy is relative to fcc Au, hcp Zn and grey Sn.", "Our list of phases has no other structure of this formula, so none was compared.", "r²SCAN puts grey tin, the reference for Sn, about 0.1 eV per atom too far below white tin, the metal (against the real difference in Mehl et al., arXiv:2010.07168). So a metal's formation energy can be about 0.1 eV too high for each Sn atom, as our fit to measured intermetallics also finds, with a wide scatter. That changes its energy above the hull only where elemental Sn is a competing phase."], "structure": {"cell": {"a": 5.853, "c": 8.243}, "sites": [["Au", "1a", 0, 0, 0], ["Au", "1c", 0.5, 0.5, 0], ["Au", "2e", 0, 0.5, 0.5], ["Au", "2f", 0, 0.5, 0], ["Au", "8r", 0.2455, 0.2455, 0.2522], ["Zn", "1b", 0, 0, 0.5], ["Sn", "1d", 0.5, 0.5, 0.5]], "relaxed_in": "r²SCAN", "before_relaxation": {"source": "a calculated one from the Alexandria database", "space_group": "P4/mmm", "cell": {"a": 5.954, "c": 8.22}, "sites": [["Au", "1a", 0, 0, 0], ["Au", "1c", 0.5, 0.5, 0], ["Au", "2e", 0, 0.5, 0.5], ["Au", "2f", 0, 0.5, 0], ["Au", "8r", 0.2453, 0.2453, 0.251], ["Zn", "1b", 0, 0, 0.5], ["Sn", "1d", 0.5, 0.5, 0.5]]}}, "values": {"formation_energy_eV_per_atom": -0.019, "energy_above_hull_meV_per_atom": 35, "cohesive_energy_eV_per_atom": 3.31, "band_gap_eV": 0.0, "states_at_fermi_level_per_eV_per_atom": 0.3, "unenhanced_sommerfeld_coefficient_mJ_per_K2_per_mol_of_atoms": 0.7, "density_g_per_cm3": 17.3, "volume_Å3_per_atom": 17.65, "magnetic_order": "none", "formation_energy_with_spin_orbit_eV_per_atom": -0.017, "band_gap_with_spin_orbit_eV": 0.0, "states_at_fermi_level_with_spin_orbit_per_eV_per_atom": 0.32, "dimensions_of_bonding": 3, "is_polar": false, "nearest_neighbours_Å": {"Au–Au": 2.87, "Au–Zn": 2.88, "Au–Sn": 2.93}, "neighbours": {"Au1 and Au4": "12 Au at 2.91 to 2.93 Å [cuboctahedron]", "Au2": "12 Au (4 at 2.93 and 8 at 2.96 Å) [cuboctahedron]", "Au3": "8 Au at 2.91 Å, 2 Zn at 2.93 Å and 2 Sn at 2.93 Å [cuboctahedron]", "Au5": "10 Au at 2.87 to 2.98 Å, 1 Zn at 2.88 Å and 1 Sn at 2.93 Å [cuboctahedron]", "Zn": "12 Au (8 at 2.88 and 4 at 2.93 Å) [cuboctahedron]", "Sn": "12 Au at 2.93 Å [cuboctahedron]"}, "lowest_mixture_of_other_formulas": [{"formula": "Au", "share_of_atoms": 0.625}, {"formula": "Au3Zn", "space_group": "Cmce", "share_of_atoms": 0.25, "formation_energy_eV_per_atom": -0.149, "structure_is_from": "the Materials Project"}, {"formula": "AuSn", "space_group": "P6_3/mmc", "share_of_atoms": 0.125, "formation_energy_eV_per_atom": -0.13, "structure_is_from": "the Materials Project"}], "energy_above_that_mixture_meV_per_atom": 35}, "notes_on_the_results": {"notes": ["The relaxed crystal is itself among the listed phases, one from Alexandria.", "No lower state came from starting with parallel spins."]}, "run_times": {"relaxation_and_ground_state": ["The learned potential PET-MAD, first guess at the structure, which DFT may not use (16 atoms): 11 s on 4 vCPUs (AMD EPYC).", "r²SCAN single point, 4 runs (16 atoms): from 14 s (108 k-points, light settings) to 26 s (108 k-points, spin-polarised, light settings) on 4 vCPUs (Intel Xeon), summing to 91 s.", "r²SCAN single point (16 atoms, 768 k-points): 24 s on 16 vCPUs (Intel Xeon).", "r²SCAN relaxation (16 atoms, 150 k-points, 5 steps): 21 s on 16 vCPUs (Intel Xeon).", "r²SCAN single point with band energies (16 atoms, 150 k-points, bands at 97 k-points): 24 s on 16 vCPUs (Intel Xeon).", "r²SCAN single point with density of states (16 atoms, 64 k-points, 512-point k-mesh for the density of states): 14 s on 16 vCPUs (Intel Xeon).", "r²SCAN+SOC single point with density of states (16 atoms, 64 k-points, 512-point k-mesh for the density of states): 61 s on 16 vCPUs (Intel Xeon).", "Together these used 45 vCPU-minutes."]}}